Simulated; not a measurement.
{"formula": "HfCuGe", "space_group": "I4/mmm", "property": "electron–phonon coupling and superconductivity", "method": {"name": "Harmonic phonons and their coupling to the electrons by linear response in PBEsol, with spin–orbit coupling, and then the isotropic Eliashberg equations, with an assumed μ* of 0.13, the conventional value (arXiv:cond-mat/9604124), which we take at the phonons' root mean square energy", "program": "dft", "known_error": "In our tests on 11 heavy superconductors it gave 0.4 to 3.4 times the measured transition temperatures, and typically 0.8 times."}, "notes": ["The mesh of phonons stands for a supercell 11 Å wide. The electrons' smearing of 0.4 eV, with which the phonons were calculated, can hide a weak charge-density wave. For the sums over the Fermi surface, the phonons and their coupling were interpolated onto a much denser mesh.", "A transition temperature of zero means that none was found down to 0.1 K.", "It's in PBEsol since we don't run r²SCAN's linear response with spin–orbit coupling."], "caution": "Some of these results are doubtful; see the notes after them.", "values": {"electron_phonon_coupling_lambda": 0.18, "lambda_by_the_element_that_moves": {"Hf": 0.07, "Cu": 0.05, "Ge": 0.05}, "three_lowest_branches_share_of_lambda_percent": 23, "most_strongly_coupled_share_of_the_zone_that_gives_half_of_lambda_percent": 43, "superconducting_temperature_K": 0.0, "superconducting_temperature_at_other_mu_star_K": {"0.10": 0, "0.16": 0}, "superconducting_temperature_anisotropic_K": 0.0, "sommerfeld_coefficient_with_phonon_enhancement_mJ_per_K2_per_mol_of_formula_units": 2.1, "states_of_both_spins_at_fermi_level_per_eV_per_atom": 0.26, "plasma_energy_eV": 4.2, "root_mean_square_fermi_speed_1e6_m_per_s": 0.65, "coupling_weighted_logarithmic_mean_phonon_energy_meV": 16, "coupling_weighted_root_mean_square_phonon_energy_meV": 19, "lambda_times_mean_square_phonon_energy_meV2": 63, "phonon_energy_below_which_half_of_lambda_lies_meV": 16, "highest_phonon_energy_meV": 32}, "structure": {"cell": {"a": 3.766, "c": 13.452}, "sites": [["Hf", "4e", 0, 0, 0.1692], ["Cu", "4c", 0, 0.5, 0], ["Ge", "4e", 0, 0, 0.3728]], "relaxed_in": "r²SCAN", "starting_structure": "a calculated one from the Materials Project"}, "ground_state": {"method": "r²SCAN", "program": "dft", "energy_above_hull_meV_per_atom": 0, "magnetic_order": "none"}, "notes_on_the_results": {"notes": ["The values aren't for the structure given, but for the one to which it relaxes again in PBEsol without spin–orbit coupling, where its volume is 1.9% smaller.", "With an eighth of the points on the mesh for the Fermi surface, λ comes out within 1%. The full mesh's density of states is within 3% of the converged one. The phonons' own mesh wasn't refined. The phonons were calculated directly at none of the wavevectors that would double the primitive cell, so an instability there could be missed."]}, "run_times": {"this_property": ["PBEsol single point, 2 runs (6 atoms): 7 s (100 k-points) and 12 s (1,125 k-points) on 4 vCPUs (AMD EPYC).", "PBEsol relaxation (6 atoms, 400 k-points, 6 steps): 11 s on 4 vCPUs (AMD EPYC).", "PBEsol+SOC DFPT electron–phonon coupling with its ground state, Boltzmann resistivity and Eliashberg equations (6 atoms, 9×9×9 k-mesh, 3×3×3 q-mesh, 22×22×22 fine k- and q-mesh): 2.1 h on 60 vCPUs (Intel Xeon).", "Together these used 129 vCPU-hours."]}}